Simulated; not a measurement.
{"formula": "Fe2Nb5VSe20", "space_group": "Pm", "property": "magnetic ground state among collinear orders", "method": {"name": "r²SCAN+rVV10", "program": "dft", "known_error": "On metals of V to Ni other than oxides and halides in our tests, it told rightly whether a magnet has a net moment or is an antiferromagnet in 82 of 96, made strong magnets' net moments 14% too large on average, and gave moments to 13 of 22 that have no magnetic order. Its competing phases and elements may have used any of our builds. Put on one zero, their energies agreed within 0.13 meV per atom in nine of ten, but about one magnetic run in fifty ended in another state."}, "notes": ["The moments are spins alone, and a site's is that within a sphere whose radius is about 0.4 of its atom's shortest bond.", "A label such as Fe1 counts that element's sites, in the structure's order.", "Plain r²SCAN's moments in the antiferromagnetic metals that we tested were about right where the measured ones are large, but 1 to 2 μB too high where those are about 2 μB or less. Plain r²SCAN also gives moments, small or large, to many metals that have no magnetic order.", "Without a U, r²SCAN+rVV10 can turn an insulating sulfide or selenide with moments into a metal, as r²SCAN did GaV₄S₈ in our tests, though most such metals had no gap in HSE06 either."], "caution": "Some of these results are doubtful; see the notes after them.", "structure": {"cell": {"a": 9.177, "b": 3.502, "c": 19.005, "beta": 90.83}, "sites": [["Fe", "1a", 0, 0, 0], ["Fe", "1a", 0.4818, 0, 0.5037], ["Nb", "1a", 0.003, 0, 0.7197], ["Nb", "1a", 0.487, 0, 0.2301], ["Nb", "1b", 0.1757, 0.5, 0.0903], ["Nb", "1b", 0.1699, 0.5, 0.3656], ["Nb", "1b", 0.6953, 0.5, 0.8595], ["V", "1b", 0.6903, 0.5, 0.5924], ["Se", "1a", -0.0053, 0, 0.1317], ["Se", "1a", -0.0049, 0, 0.3022], ["Se", "1a", -0.0032, 0, 0.4272], ["Se", "1a", 0.3926, 0, 0.0926], ["Se", "1a", 0.3847, 0, 0.3646], ["Se", "1a", 0.5124, 0, 0.8003], ["Se", "1a", 0.513, 0, 0.6306], ["Se", "1a", 0.5277, 0, 0.9249], ["Se", "1a", 0.8932, 0, 0.586], ["Se", "1a", 0.9081, 0, 0.8558], ["Se", "1b", 0.169, 0.5, 0.9603], ["Se", "1b", 0.1788, 0.5, 0.6583], ["Se", "1b", 0.177, 0.5, 0.7831], ["Se", "1b", 0.2729, 0.5, 0.2302], ["Se", "1b", 0.2756, 0.5, 0.501], ["Se", "1b", 0.6543, 0.5, 0.4648], ["Se", "1b", 0.6641, 0.5, 0.1703], ["Se", "1b", 0.662, 0.5, 0.294], ["Se", "1b", 0.7885, 0.5, 0.7233], ["Se", "1b", 0.804, 0.5, -0.0043]], "relaxed_in": "r²SCAN+rVV10", "starting_structure": "a calculated one from the Materials Project"}, "values": {"magnetic_order": "antiferromagnetic", "kind_of_order_is_decided_in_this_method": false, "net_moment_μB_per_formula_unit": 0.0, "site_moments_μB": {"Fe1": [2.71, -2.71], "Fe2": [3.33, -3.33], "Nb2": [0.03, -0.03], "Nb3": [0.33, -0.33], "V": [1.45, -1.45], "Se7": [0.12, -0.12], "Se9": [0.07, -0.07], "Se15": [0.03, -0.03], "Se16": [0.11, -0.11], "Se20": [0.08, -0.08]}, "list_of_orders": [{"order": "spins opposed in all of the Fe2–V pairs at 3.07 Å, none at 7.70 Å, all of the Fe1–V pairs at 8.40 Å and all of the Fe1–Fe2 pairs at 10.50 Å", "energy_meV_per_magnetic_atom": -139}, {"order": "the ground state's order (spins opposed in all of the Fe2–V pairs at 3.07 Å, none at 7.70 Å, all of the Fe1–V pairs at 8.40 Å and none of the Fe1–Fe2 pairs at 10.50 Å)", "energy_meV_per_magnetic_atom": -139}, {"order": "spins opposed in all of the Fe2–V pairs at 3.07 Å, all at 7.70 Å, none of the Fe1–V pairs at 8.40 Å and all of the Fe1–Fe2 pairs at 10.50 Å", "energy_meV_per_magnetic_atom": -138}, {"order": "Fe opposed to V (spins opposed in all of the Fe2–V pairs at 3.07 Å, all at 7.70 Å, all of the Fe1–V pairs at 8.40 Å and none of the Fe1–Fe2 pairs at 10.50 Å)", "energy_meV_per_magnetic_atom": -137}, {"order": "parallel spins on Fe1, Fe2 and V with Nb3 opposed", "energy_meV_per_magnetic_atom": 0}]}, "ground_state": {"method": "r²SCAN+rVV10", "program": "dft", "energy_above_hull_meV_per_atom": 14}, "notes_on_the_results": {"notes": ["By their coarse meshes of k-points, the list's energies can be several meV off.", "The magnetic order is undecided, since the lowest states are too close to rank with confidence. One of them has a net moment of 4.6 μB per formula unit, and the values are for another. Spins are opposed in all of the Fe2–V pairs at 3.08 Å and in none of the Fe1–Fe1 pairs at 3.50 Å.", "This is the lowest state found from 31 collinear starts. The list's distances and energies, per Fe or V atom, are from rougher runs with fewer k-points, on one structure close to the final one. With the two compared states relaxed and with the full k-points, this state lies 104 meV per Fe or V atom below the state whose large Fe and V spins are parallel. The order that is lowest in the list has no final run to set against this one, so the pattern of the opposed spins is in doubt. The list leaves out further states, from −58 up."]}}